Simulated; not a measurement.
{"formula": "Cu2CdGeTeS3", "space_group": "Cm", "property": "point defect", "of": {"defect": "Cd vacancy"}, "method": {"name": "DD-RSH-CAM supercell at one k-point, with the atoms held where r²SCAN left them after a search in PBEsol, and corrected for its size", "program": "VASP 6.6.1, with our DFT code for the band gap and the permittivities, our DFT code for the step to the valence-band top, and pydefect 0.10.1 for the correction", "known_error": "This sort of defect wasn't checked systematically, but donors' levels deeper than 0.1 eV were 0.4 eV from measured ones on average, and anion vacancies' 0.2 eV. Any check of this hybrid's levels against measurement, here or in the notes, used r²SCAN's step from the supercell's highest filled level to the valence-band top. None was repeated with the hybrid's own step, which is used here. That step is calculated in our DFT code, and is taken to be the same in VASP."}, "notes": ["Those differ slightly, which adds to the error of any difference between the runs, and can by itself fail a check.", "Charges from +2 to −2 were calculated, in a supercell of 48 atoms whose images lie 10.4 Å apart. There, at one mean-value k-point, away from Γ, VASP relaxed 21 defect structures with PBEsol, and then, with r²SCAN, the best at each charge that the defect held. A relaxation stops, often at its first step in the second functional, once it is predicted to gain under 4 meV more in the first or 8 meV in the second, and that gain is counted. One that runs out of steps may have up to 50 meV left. The size correction (after Kumagai and Oba) uses a static permittivity of 11.2 to 11.7 by axis, from our DFT code's perturbation theory with r²SCAN. That functional gives this crystal a direct gap of only 0.50 eV, so the permittivity is a rough one, from a coarse k-mesh that avoids the points of high symmetry.", "At a charge of 0 or above, the vacancy's holes can bond the anions around it in many ways. So further starting structures brought those anions together, or moved one towards the empty site. The most promising new structures, if any, were also relaxed in r²SCAN, and count where it finds them clearly lower. A still lower one isn't ruled out.", "The remaining notes are on the crystal's structure and ground state.", "r²SCAN puts Cu's and Ag's filled d levels too high, so such a compound's gap is typically 0.6 to 1.1 eV too narrow, and can close."], "structure": {"cell": {"a": 8.033, "b": 7.992, "c": 6.672, "beta": 125.58}, "sites": [["Cu", "4b", 0, 0.2234, 0], ["Cd", "2a", 0.4881, 0, 0.4547], ["Ge", "2a", 0.9656, 0, 0.4669], ["Te", "2a", 0.3575, 0, 0.7596], ["S", "2a", 0.8784, 0, 0.7346], ["S", "4b", 0.3474, 0.2754, 0.2073]], "relaxed_in": "r²SCAN", "starting_structure": "a calculated one from the Open Quantum Materials Database"}, "values": {"host_band_gap_eV": 1.52, "stable_charges": [0, -2], "transition_levels": [{"charges": "0/-2", "above_valence_band_eV": 0.47, "below_conduction_band_eV": 1.05}]}, "ground_state": {"method": "r²SCAN", "program": "our DFT code", "energy_above_hull_meV_per_atom": 41, "magnetic_order": "none"}, "notes_on_the_results": {"notes": ["VASP then ran DD-RSH-CAM on two of the defect's structures and on the perfect cell, with the atoms held. Those are the states that were stable in r²SCAN or might become so, and the hybrid hasn't tested any other charge. The valence-band top is the perfect cell's highest level, moved by DD-RSH-CAM's own step from its k-point to the true top, and the gap of 1.5 eV is DD-RSH-CAM's by our DFT code. These values leave out spin–orbit coupling, which hardly changes the ground state's gap. The step from the perfect cell's highest filled level to the valence-band top is 0.23 eV, by two DD-RSH-CAM runs in our DFT code on r²SCAN's structures: the perfect supercell at its one k-point, and the crystal's own cell on a k-mesh. Having only one k-point shifts that level, usually downwards through the exact exchange, and counting the step from it cancels that error. DD-RSH-CAM's share of exact exchange falls from 100% at short range to 10% at long range, which is the inverse of the crystal's electronic permittivity, and is half way between at 0.4 Å. In our tests DD-RSH-CAM gives Cu₂O its measured gap, but makes those of CuCl, CuBr and CuI 0.5 to 0.8 eV too wide.", "As the Fermi level rises through the gap, the defect's charge goes from 0 to −2. (0/−2) lies 0.47 eV above the valence-band top and 1.05 eV below the conduction-band bottom. It takes more than one electron at once (negative U), and there the charge −1 lies 0.26 eV higher by a hydrogen-like estimate. No positive state was found to be stable in the gap.", "Counting from the valence-band top, the study from r²SCAN's energies, in HSE06's gap of 1.2 eV, has (0/−2) at 0.35 eV. That puts (0/−2) 0.86 eV below HSE06's conduction-band bottom.", "At a charge of −2, its 3 nearest S (at first 2.55 to 2.58 Å away) move about 0.1 Å inwards, and its nearest Te (at first 2.78 Å away) moves about 0.4 Å inwards. At a charge of 0, its 3 nearest S (at first 2.55 to 2.58 Å away) move by 0.1 to 0.5 Å inwards, and its nearest Te (at first 2.78 Å away) moves about 0.75 Å inwards, and one S and one Te have formed a bond of 2.51 Å."]}, "run_times": {"this_property": ["Our DFT code, r²SCAN DFPT permittivity and Born charges with their ground state (8 atoms, 245 k-points, further k-points of its own for the field's response): 1.9 min on 16 vCPUs (AMD EPYC).", "Our DFT code, RPA@r²SCAN dielectric matrix at one q-point with its ground state (8 atoms, 4 k-points, 727 empty bands, 150 eV screening cutoff): 11 s on 16 vCPUs (AMD EPYC).", "Our DFT code, DD-RSH-CAM single point (8 atoms, 80 k-points): 47 s on 16 vCPUs (AMD EPYC).", "Our DFT code, DD-RSH-CAM's screened stand-in single point with band energies (8 atoms, 80 k-points, bands at 1 k-point): 50 s on 16 vCPUs (AMD EPYC).", "Our DFT code, r²SCAN single point (8 atoms, 60 k-points): 6 s on 4 vCPUs (AMD EPYC).", "Our DFT code, HSE06 single point with band energies (8 atoms, 80 k-points, bands at 1 k-point): 44 s on 16 vCPUs (AMD EPYC).", "Our DFT code, r²SCAN single point with band energies (8 atoms, 5×5×5 k-mesh, bands at 4 k-points): 11 s on 4 vCPUs (AMD EPYC).", "Our DFT code, r²SCAN DFPT permittivity and Born charges with their ground state (8 atoms, 48 k-points): 69 s on 16 vCPUs (AMD EPYC).", "Our DFT code, r²SCAN DFPT Γ-point phonons with their ground state (8 atoms, 48 k-points): 9.9 min on 16 vCPUs (AMD EPYC).", "pydefect, finite-size charge corrections, 15 runs: 1 to 3 s each on 4 vCPUs, summing to 38 s.", "Our DFT code, DD-RSH-CAM single point of the perfect supercell for the step to the valence-band top (48 atoms, 1 k-point): 41 s on 16 vCPUs (Intel Xeon).", "Our DFT code, DD-RSH-CAM single point with band edges for the step to the valence-band top (8 atoms, 125 k-points): 57 s on 16 vCPUs (Intel Xeon).", "Its runs, timed or not, include those on the perfect crystal, and the semilocal search for the defect's structures."]}}